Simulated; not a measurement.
{"title": "The residual resistivity of amorphous Ti72Al18N10", "composition, at.%": {"Ti": 72.1, "Al": 17.9, "N": 10.0}, "series": ["The residual resistivity of amorphous Ti–Al–N with Ti:Al about 4:1", "The residual resistivity of amorphous Ti–Al–N with about 10 at.% N"], "method": "The Kubo–Greenwood formula, summed by our own script on the levels and velocities of plane-wave PAW DFT in VASP 6.6.1, in r²SCAN, PBEsol and LDA, all on structures that PBEsol relaxed at 520 eV on 2×2×2 k-points. Each method has one self-consistent run on each cell, on 8 other inequivalent k-points, at 400 eV, with a Gaussian smearing of 0.1 eV and the PBE PAW datasets N, Al and Ti_pv. The runs have no spin, and no moments were tried. A periodic cell conducts perfectly by itself, so each one's conductivity, as a mean over directions, was summed with an added scattering rate η of 0.1 to 0.5 eV (a Lorentzian's half width), and fitted to 1/(ρ + aη) + cη. The result is the cells' mean ρ, and the extrapolation is our own. The atoms are at rest, so it leaves out phonons, as well as grain boundaries, surfaces, spin–orbit coupling and localisation beyond the cell.", "structures found by": "Three glasses of 140 atoms in a cube were quenched on the learned potential PET-MAD-XS, which has no spin, with every mass set to 40 u. Each random packing was held at 4200 K for 4 ps, cooled to 1260 K at a fixed volume, in 20 ps, and then further at zero pressure. The learned potential PET-MAD relaxed its atoms, and PBEsol then relaxed those and its volume. That is a far faster quench than any real one, and a deposited film may be less dense, differently ordered, partly crystalline or of several phases.", "our tests": "We haven't tested the size of the glass's cell, or the speed of its quench.", "lab check": "This method missed its lab check on glasses. r²SCAN (or PBEsol, for one with moments) was off by a factor of 1.5 on average, where our limit for passing is 1.35, against the measured resistivities of 14 amorphous alloys of transition metals with Si, Al or N. It was too low for 12 of them, and sevenfold too low for the richest in Si. It also put two of Ti with Si in the wrong order, among three pairs that differ only in composition. All were of two elements, only one had N, and none had Cu, Ru, Rh, Ir, B, C, O or two transition metals.", "doubts": ["Some of these results are doubtful; see the notes after them."], "results": {"r²SCAN": {"the residual resistivity, in µΩ·cm": 201, "the same from each cell alone, µΩ·cm": [199, 209, 194], "the same from η of 0.2 to 0.6 eV, µΩ·cm": 199, "states at the Fermi level, per eV and atom": 0.93}, "PBEsol": {"the residual resistivity, in µΩ·cm": 184, "the same from each cell alone, µΩ·cm": [183, 191, 178], "the same from η of 0.2 to 0.6 eV, µΩ·cm": 182, "states at the Fermi level, per eV and atom": 1.0}, "LDA": {"the residual resistivity, in µΩ·cm": 179, "the same from each cell alone, µΩ·cm": [178, 186, 174], "the same from η of 0.2 to 0.6 eV, µΩ·cm": 178, "states at the Fermi level, per eV and atom": 1.1}}, "the methods' range, as % of their mean": 12, "the relaxed cells, in PBEsol": {"density, g/cm³": 4.41, "shortest and typical distance from an atom of the first element to the nearest of the second, Å": {"N–N": [2.58, 3.0], "N–Al": [1.96, 3.37], "N–Ti": [1.96, 2.02], "Al–Al": [2.47, 2.73], "Al–Ti": [2.52, 2.67], "Ti–Ti": [2.34, 2.65]}}, "the first cell": {"vectors, Å": [[12.911, 0.0, 0.0], [0.0, 12.911, 0.0], [0.0, 0.0, 12.911]], "atoms, Å": [["N", 8.74, 5.9, 7.61], ["N", 4.98, 2.62, 7.81], ["N", 12.49, 10.76, 2.43], ["N", 8.26, 8.52, 7.68], ["N", 1.24, 2.95, 9.55], ["N", 1.69, 0.29, 9.85], ["N", 7.02, 0.76, 9.01], ["N", 7.27, 8.06, 11.46], ["N", 5.96, 5.3, 7.05], ["N", 10.42, 10.63, 5.78], ["N", 0.53, 12.71, 7.13], ["N", 0.37, 5.54, 5.49], ["N", 10.84, 6.94, 6.51], ["N", 11.37, 1.48, 5.75], ["Al", 3.65, 5.64, 4.22], ["Al", 1.51, 6.75, 1.99], ["Al", 2.77, 9.69, 10.4], ["Al", 2.17, 7.54, 8.31], ["Al", 2.31, 9.06, 2.57], ["Al", 5.56, 1.17, 4.66], ["Al", 3.62, 10.15, 7.75], ["Al", 0.39, 1.46, 0.04], ["Al", 9.76, 3.96, 4.71], ["Al", 11.46, 5.54, 9.61], ["Al", 3.81, 11.07, 0.15], ["Al", 2.88, 2.44, 0.59], ["Al", 0.27, 10.05, 11.24], ["Al", 9.1, 12.29, 0.08], ["Al", 10.04, 8.2, 3.46], ["Al", 9.66, 3.6, 11.7], ["Al", 9.06, 11.17, 10.38], ["Al", 2.11, 2.66, 5.57], ["Al", 12.14, 9.18, 8.51], ["Al", 5.38, 3.05, 0.96], ["Al", 5.06, 8.43, 9.05], ["Al", 6.67, 3.66, 4.15], ["Al", 4.74, 6.3, 12.81], ["Al", 11.28, 11.67, 9.41], ["Al", 3.04, 9.61, 4.94], ["Ti", 1.04, 4.7, 3.73], ["Ti", 10.02, 7.89, 0.74], ["Ti", 1.33, 7.28, 4.73], ["Ti", 11.49, 6.08, 4.76], ["Ti", 9.74, 2.32, 6.71], ["Ti", 7.17, 7.28, 0.44], ["Ti", 10.11, 12.66, 5.71], ["Ti", 11.04, 10.4, 0.99], ["Ti", 7.14, 12.81, 10.85], ["Ti", 2.17, 11.89, 6.37], ["Ti", 0.92, 11.54, 8.9], ["Ti", 0.69, 4.14, 0.98], ["Ti", 3.9, 11.07, 2.93], ["Ti", 1.83, 12.23, 11.61], ["Ti", 10.62, 1.75, 0.71], ["Ti", 12.61, 3.48, 11.14], ["Ti", 8.46, 10.2, 2.04], ["Ti", 2.14, 5.24, 6.51], ["Ti", 3.8, 2.95, 3.31], ["Ti", 12.21, 11.18, 6.64], ["Ti", 8.85, 7.27, 5.95], ["Ti", 8.9, 0.19, 8.4], ["Ti", 7.76, 4.46, 6.62], ["Ti", 0.92, 2.14, 2.91], ["Ti", 6.44, 11.84, 0.5], ["Ti", 4.48, 7.51, 2.4], ["Ti", 3.48, 12.51, 9.19], ["Ti", 2.67, 8.39, 12.9], ["Ti", 0.42, 7.48, 10.41], ["Ti", 6.96, 4.49, 12.11], ["Ti", 5.2, 1.61, 9.58], ["Ti", 7.84, 2.45, 9.89], ["Ti", 4.68, 0.43, 2.03], ["Ti", 4.02, 1.08, 6.91], ["Ti", 3.39, 6.82, 10.62], ["Ti", 8.12, 9.66, 12.39], ["Ti", 9.25, 12.62, 2.88], ["Ti", 4.79, 0.8, 12.19], ["Ti", 12.76, 8.04, 0.13], ["Ti", 6.77, 1.76, 7.25], ["Ti", 11.77, 0.82, 7.65], ["Ti", 11.84, 12.18, 12.16], ["Ti", 1.48, 5.13, 9.66], ["Ti", 7.37, 12.13, 6.08], ["Ti", 4.3, 3.98, 11.23], ["Ti", 6.17, 6.32, 5.12], ["Ti", 8.65, 10.16, 4.78], ["Ti", 4.83, 3.85, 6.19], ["Ti", 0.95, 10.68, 0.94], ["Ti", 10.44, 5.0, 7.11], ["Ti", 11.28, 4.0, 2.35], ["Ti", 9.1, 5.37, 0.74], ["Ti", 2.94, 0.43, 4.2], ["Ti", 5.36, 8.8, 11.83], ["Ti", 10.46, 2.83, 9.19], ["Ti", 7.63, 1.8, 12.59], ["Ti", 4.3, 5.87, 8.14], ["Ti", 1.53, 1.27, 8.06], ["Ti", 11.78, 6.3, 2.07], ["Ti", 9.91, 7.52, 8.38], ["Ti", 10.69, 9.05, 10.95], ["Ti", 7.36, 7.85, 3.1], ["Ti", 9.99, 0.92, 10.9], ["Ti", 5.2, 11.01, 10.62], ["Ti", 0.15, 0.56, 5.21], ["Ti", 8.25, 1.56, 4.68], ["Ti", 12.7, 6.52, 7.21], ["Ti", 6.62, 11.76, 3.41], ["Ti", 6.09, 5.38, 2.19], ["Ti", 11.59, 5.72, 12.33], ["Ti", 10.87, 1.69, 3.78], ["Ti", 6.63, 9.37, 6.87], ["Ti", 12.73, 1.08, 10.23], ["Ti", 2.42, 1.98, 10.81], ["Ti", 5.65, 9.22, 4.37], ["Ti", 6.99, 6.8, 7.92], ["Ti", 6.16, 11.93, 8.32], ["Ti", 1.68, 5.8, 12.33], ["Ti", 1.06, 9.25, 6.54], ["Ti", 9.06, 6.99, 11.31], ["Ti", 12.58, 8.74, 2.87], ["Ti", 4.03, 7.71, 6.32], ["Ti", 6.33, 6.48, 10.56], ["Ti", 5.81, 9.55, 1.57], ["Ti", 7.0, 1.36, 2.28], ["Ti", 12.32, 12.81, 2.16], ["Ti", 8.57, 5.77, 3.38], ["Ti", 9.39, 10.27, 7.49], ["Ti", 11.32, 8.76, 5.78], ["Ti", 3.34, 4.91, 1.61], ["Ti", 12.34, 3.43, 5.66], ["Ti", 1.02, 11.05, 3.91], ["Ti", 7.69, 8.96, 9.67], ["Ti", 5.96, 4.16, 8.83], ["Ti", 12.78, 3.54, 8.27], ["Ti", 11.16, 10.92, 3.91], ["Ti", 4.82, 11.53, 5.63], ["Ti", 2.19, 12.89, 1.55], ["Ti", 8.52, 3.29, 2.12], ["Ti", 8.67, 5.07, 9.46], ["Ti", 3.2, 3.38, 8.51]]}, "notes_on_the_results": {"doubts": ["A glass has some crystalline order, by its bonds' orientations or its Bragg peaks."]}, "run_times": ["melting and quenching, on the learned potential PET-MAD-XS, 3 runs (140 atoms): 1,184 to 1,202 s each on 4 vCPUs (AMD EPYC).", "relaxations with the learned potential PET-MAD, and not DFT, 3 runs (140 atoms): 22 to 47 s each on 4 vCPUs (AMD EPYC, Intel Xeon).", "PBEsol relaxation, in VASP, 6 runs (140 atoms): 556 to 7,008 s each on 32 vCPUs (AMD EPYC, Intel Xeon).", "r²SCAN single point with optical matrix elements, in VASP, 3 runs (140 atoms): 2,030 to 2,849 s each on 32 vCPUs (AMD EPYC).", "PBEsol single point with optical matrix elements, in VASP, 3 runs (140 atoms): 1,294 to 1,642 s each on 32 vCPUs (AMD EPYC).", "LDA single point with optical matrix elements, in VASP, 3 runs (140 atoms): 1,129 to 1,365 s each on 32 vCPUs (AMD EPYC, Intel Xeon)."]}